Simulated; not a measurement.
{"formula": "GaN", "crystal": "GaN", "space_group": "P6_3mc", "property": "how much a point defect lowers the lattice thermal conductivity", "of": {"defect": "P on Ga's site", "site": "2b (0.3333, 0.6667, 0)", "charge": 2, "unpaired_electrons": 0, "guest's_distance_from_that_site_in_r²SCAN_Å": 0.0, "masses_amu": {"P": 31.0, "Ga": 69.7}, "1e20_per_cm3_as_percent_of_the_atoms": 0.11}, "series": ["Defects on Ga's site in GaN, at a charge of +2, as scatterers of heat", "P on Ga's site in GaN, at each charge, as a scatterer of heat", "P on Ga's site in different crystals, at a charge of +2, as a scatterer of heat"], "method": {"programs": "VASP 6.6.1 for the forces, phono3py 4.13 for three-phonon scattering and the Boltzmann equation, FourPhonon 1.3 for four-phonon scattering, and our own scripts for the sum over the three lowest branches, isotope scattering (by Tamura's formula), relaxations, force constants and T-matrix", "steps": ["The defect's spin and starting structure were taken from a separate search of ours in VASP, among several structures. By that search's energies in r²SCAN, set against HSE06's band edges, this is its stable charge for Fermi levels from 0 to 3.1 eV above the valence-band top, in a gap of 3.21 eV.", "It was relaxed in r²SCAN in supercells of 72 and 192 sites, and from r²SCAN's structure in HSE06 and in PBEsol in 72, each at that method's own lattice constants, in a uniform background charge. Since one k-point can distort a defect in the small supercell, r²SCAN relaxed it there with 3 symmetric ones, and the force that one alone then leaves was taken out of the other two methods' relaxations. Its distances and stretching constants are given for the large supercell in r²SCAN, and for the small one in the other two.", "In each of those, force constants were calculated for the guest and its first neighbours, and for any far-moved or spin-bearing atoms and their neighbours, by moves of ±0.02 Å, with symmetry used for equivalent atoms. In r²SCAN's small supercell that was done for the nearest 18 atoms, out to about the second neighbours, and every method takes the outer ones' part from there. HSE06 and PBEsol take the change from the small supercell to the large one from r²SCAN. Further out, to about 9 Å, the change in the force constants comes from the defect's strain and the pure crystal's third-order constants.", "Each phonon's rate of scattering is the T-matrix's, which holds to all orders for one defect in an endless crystal (after Mingo and others, 2010). It's averaged over the defect's orientations, multiplied by the concentration, and added to the phonon's other rates. A rate that is given for a frequency is a weighted mean over the phonons within about 12% of it, each scaled to it as the fourth power (or within about 20% and as the square, for the pure crystal's). So near a sharp resonance it can be far from the rate at that very frequency. Mass and bonds interfere, so their separate parts don't add up to the whole. A resonance here is a frequency at which one scattering channel's phase shift rises through an odd multiple of π/2, where that channel scatters as strongly as it can. It may be sharp or very broad, and is counted only if the shift goes on by at least 0.1π before it falls back. The shifts are found with the crystal's spectrum smoothed over about 0.2% of its highest frequency, so a resonance that needs a sharper feature of that spectrum, such as a flat band's edge, isn't counted. In 200 tests on coarser grids of frequencies and wavevectors, 96% gave the same result within 3%. In the others the lowest resonance moved by up to 60%, or was found on only one grid.", "The pure crystal was relaxed in each method, at 0 K and with no thermal expansion. HSE06's was relaxed in r²SCAN with the hybrid's change in the forces and stress added, as found in a supercell of 72 atoms.", "Its harmonic force constants come from moving each atom by ±0.02 Å, in r²SCAN in a supercell of 192 atoms. HSE06's and PBEsol's are those, plus the method's own difference from r²SCAN in 72 atoms. Each supercell has one k-point, away from Γ, and a cutoff of 420 eV. The dipoles' long-range part has VASP's Born charges in PBEsol, and the electronic permittivity in r²SCAN from our DFT code. It's multiplied by 1.05 in HSE06 and 0.91 in PBEsol, as fitted to their distant force constants.", "Its third- and fourth-order constants were fitted to the forces in small, randomly shaken supercells, in r²SCAN and in PBEsol. HSE06 has no fit of its own. It takes r²SCAN's, with the third order multiplied by 0.99, the ratio of the two methods' cubic forces in one shaken supercell.", "The conductivity is the lattice's alone, with three-phonon, four-phonon and natural isotope scattering, and is a mean over directions unless one is named. Relaxation times were summed over a mesh of 10,935 wavevectors, except in the three lowest branches, which our own script summed over 6,000 distinct ones that crowd towards Γ. There the three- and four-phonon rates are interpolated, with the three-phonon ones near Γ calculated on meshes two and four times as fine. For longer waves than were calculated, both are taken to fall as the square of the frequency. What the full solution of the Boltzmann equation adds to the relaxation times' result was taken from a mesh of 2,025 wavevectors, and the tunnelling between branches was added."], "known_error": "This method missed our pass mark against measurements at 300 K. For 11 impurities that give few free carriers, r²SCAN's added thermal resistivity is typically off by a factor of 1.6, either way, where the mark was 1.5. The worst three are off by 2.5 to 3, and the conductivity itself typically by 22%. Of 21 pairs of their samples that differ clearly, 15 are in the right order. A twelfth impurity gave no result. It's much worse for dopants that give free carriers. For five in Si, 3C-SiC and GaN, the measured added resistivity is typically four times r²SCAN's, and can be far more, probably because the carriers' own scattering is left out. So these values aren't those of a crystal with that many free carriers. The change in the force constants is cut off beyond the nearest atoms, in every method alike. Against r²SCAN's own forces for a frozen sound wave, on ten dopants, that put the bonds' part of the scattering off by about 10% in the middle of the acoustic band, and by a typical factor of 1.5 (2.7 at worst) at the lowest frequencies tested, either way. Against published calculations of 12 defects, r²SCAN's added resistivity is within 40% for nine. For three shallow dopants it's about two to four times smaller than theirs, which we haven't explained."}, "results": {"r²SCAN": {"mean_conductivity_at_300_K_without_free_carriers_W_per_m_K": {"pure": 236, "1e17 per cm³": 236, "1e18 per cm³": 233, "1e19 per cm³": 210, "1e20 per cm³": 143, "1e21 per cm³": 68.9}, "defects_per_cm3_that_lower_it_by": {"a tenth": 8.8e+18, "half": 2.1e+20}, "with_1e20_defects_per_cm3": {"fall_at_300_K_percent": 39, "added_thermal_resistivity_at_300_K_m_K_per_kW": 2.7, "conductivity_at_300_K_with_part_of_the_scattering_W_per_m_K": {"the change of mass alone": 176, "the change of the bonds alone": 157}, "other_conductivities_W_per_m_K": {"across c, at 300 K": {"pure": 234, "with_defects": 143}, "along c, at 300 K": {"pure": 241, "with_defects": 143}, "at 200 K": {"pure": 388, "with_defects": 228}, "at 400 K": {"pure": 169, "with_defects": 106}, "at 600 K": {"pure": 106, "with_defects": 71.8}, "with boundaries that limit free paths to 20 nm, at 300 K": {"pure": 21.3, "with_defects": 16.3}, "with boundaries that limit free paths to 100 nm, at 300 K": {"pure": 61.5, "with_defects": 37.0}, "with boundaries that limit free paths to 1000 nm, at 300 K": {"pure": 147, "with_defects": 78.6}}, "below_which_half_of_the_heat_is_carried_by_relaxation_times_at_300_K": {"frequency_THz": {"pure": 3.5}, "free_path_nm": {"pure": 350}}, "mean_scattering_rates_of_phonons_at_300_K_per_ns": {"1 THz": {"by_the_defects": 0.024, "by_their_mass_alone": 0.014, "by_their_bonds_alone": 0.01, "in_the_pure_crystal": 1.3}, "1.5 THz": {"by_the_defects": 0.13, "by_their_mass_alone": 0.068, "by_their_bonds_alone": 0.06, "in_the_pure_crystal": 2.2}, "2 THz": {"by_the_defects": 0.45, "by_their_mass_alone": 0.21, "by_their_bonds_alone": 0.23, "in_the_pure_crystal": 3.9}, "3 THz": {"by_the_defects": 2.9, "by_their_mass_alone": 1.1, "by_their_bonds_alone": 1.9, "in_the_pure_crystal": 12}, "4 THz": {"by_the_defects": 15, "by_their_mass_alone": 4.0, "by_their_bonds_alone": 13, "in_the_pure_crystal": 30}, "6 THz": {"by_the_defects": 76, "by_their_mass_alone": 32, "by_their_bonds_alone": 61, "in_the_pure_crystal": 27}}}, "lowest_resonance": "none up to 8 THz, below which over 90% of the pure crystal's heat is carried", "the_guest's_neighbours": [{"to": "4 N", "distance_Å": 1.69, "stretching_constant_eV_per_Å2": 12.4}], "Ga's_neighbours_in_the_pure_crystal": [{"to": "4 N", "distance_Å": 1.95, "stretching_constant_eV_per_Å2": 8.2}], "principal_stiffnesses_against_moving_that_atom_alone_eV_per_Å2": {"P": [35.8, 36.7, 36.7], "Ga in the pure crystal": [18.7, 19.2, 19.2]}}, "HSE06": {"mean_conductivity_at_300_K_without_free_carriers_W_per_m_K": {"pure": 234, "1e17 per cm³": 234, "1e18 per cm³": 231, "1e19 per cm³": 210, "1e20 per cm³": 145, "1e21 per cm³": 71.6}, "defects_per_cm3_that_lower_it_by": {"a tenth": 9.6e+18, "half": 2.3e+20}, "with_1e20_defects_per_cm3": {"fall_at_300_K_percent": 38, "added_thermal_resistivity_at_300_K_m_K_per_kW": 2.6, "conductivity_at_300_K_with_part_of_the_scattering_W_per_m_K": {"the change of mass alone": 180, "the change of the bonds alone": 158}, "other_conductivities_W_per_m_K": {"across c, at 300 K": {"pure": 235, "with_defects": 147}, "along c, at 300 K": {"pure": 234, "with_defects": 143}, "at 200 K": {"pure": 390, "with_defects": 233}, "at 400 K": {"pure": 167, "with_defects": 107}, "at 600 K": {"pure": 104, "with_defects": 72.1}, "with boundaries that limit free paths to 20 nm, at 300 K": {"pure": 21.5, "with_defects": 16.3}, "with boundaries that limit free paths to 100 nm, at 300 K": {"pure": 60.9, "with_defects": 36.6}, "with boundaries that limit free paths to 1000 nm, at 300 K": {"pure": 144, "with_defects": 77.9}}, "below_which_half_of_the_heat_is_carried_by_relaxation_times_at_300_K": {"frequency_THz": {"pure": 3.4}, "free_path_nm": {"pure": 370}}, "mean_scattering_rates_of_phonons_at_300_K_per_ns": {"1 THz": {"by_the_defects": 0.022, "by_their_mass_alone": 0.013, "by_their_bonds_alone": 0.0092, "in_the_pure_crystal": 1.2}, "1.5 THz": {"by_the_defects": 0.12, "by_their_mass_alone": 0.065, "by_their_bonds_alone": 0.055, "in_the_pure_crystal": 2.1}, "2 THz": {"by_the_defects": 0.42, "by_their_mass_alone": 0.2, "by_their_bonds_alone": 0.22, "in_the_pure_crystal": 3.9}, "3 THz": {"by_the_defects": 2.7, "by_their_mass_alone": 1.0, "by_their_bonds_alone": 1.8, "in_the_pure_crystal": 12}, "4 THz": {"by_the_defects": 15, "by_their_mass_alone": 3.7, "by_their_bonds_alone": 12, "in_the_pure_crystal": 30}, "6 THz": {"by_the_defects": 79, "by_their_mass_alone": 30, "by_their_bonds_alone": 65, "in_the_pure_crystal": 29}}}, "lowest_resonance": "none up to 8 THz, below which over 90% of the pure crystal's heat is carried", "the_guest's_neighbours": [{"to": "4 N", "distance_Å": 1.69, "stretching_constant_eV_per_Å2": 12.8}], "Ga's_neighbours_in_the_pure_crystal": [{"to": "3 N", "distance_Å": 1.94, "stretching_constant_eV_per_Å2": 8.1}, {"to": "1 N", "distance_Å": 1.95, "stretching_constant_eV_per_Å2": 7.6}], "principal_stiffnesses_against_moving_that_atom_alone_eV_per_Å2": {"P": [37.5, 38.6, 38.6], "Ga in the pure crystal": [18.4, 19.4, 19.4]}}, "PBEsol": {"mean_conductivity_at_300_K_without_free_carriers_W_per_m_K": {"pure": 221, "1e17 per cm³": 220, "1e18 per cm³": 218, "1e19 per cm³": 198, "1e20 per cm³": 137, "1e21 per cm³": 66.7}, "defects_per_cm3_that_lower_it_by": {"a tenth": 9.4e+18, "half": 2.3e+20}, "with_1e20_defects_per_cm3": {"fall_at_300_K_percent": 38, "added_thermal_resistivity_at_300_K_m_K_per_kW": 2.8, "conductivity_at_300_K_with_part_of_the_scattering_W_per_m_K": {"the change of mass alone": 167, "the change of the bonds alone": 149}, "other_conductivities_W_per_m_K": {"across c, at 300 K": {"pure": 220, "with_defects": 137}, "along c, at 300 K": {"pure": 223, "with_defects": 136}, "at 200 K": {"pure": 367, "with_defects": 219}, "at 400 K": {"pure": 157, "with_defects": 101}, "at 600 K": {"pure": 97.0, "with_defects": 67.5}, "with boundaries that limit free paths to 20 nm, at 300 K": {"pure": 20.6, "with_defects": 15.9}, "with boundaries that limit free paths to 100 nm, at 300 K": {"pure": 58.6, "with_defects": 35.8}, "with boundaries that limit free paths to 1000 nm, at 300 K": {"pure": 138, "with_defects": 75.3}}, "below_which_half_of_the_heat_is_carried_by_relaxation_times_at_300_K": {"frequency_THz": {"pure": 3.4}, "free_path_nm": {"pure": 350}}, "mean_scattering_rates_of_phonons_at_300_K_per_ns": {"1 THz": {"by_the_defects": 0.026, "by_their_mass_alone": 0.015, "by_their_bonds_alone": 0.011, "in_the_pure_crystal": 1.3}, "1.5 THz": {"by_the_defects": 0.14, "by_their_mass_alone": 0.073, "by_their_bonds_alone": 0.066, "in_the_pure_crystal": 2.4}, "2 THz": {"by_the_defects": 0.49, "by_their_mass_alone": 0.23, "by_their_bonds_alone": 0.26, "in_the_pure_crystal": 4.1}, "3 THz": {"by_the_defects": 3.2, "by_their_mass_alone": 1.2, "by_their_bonds_alone": 2.3, "in_the_pure_crystal": 13}, "4 THz": {"by_the_defects": 18, "by_their_mass_alone": 4.7, "by_their_bonds_alone": 16, "in_the_pure_crystal": 33}, "6 THz": {"by_the_defects": 76, "by_their_mass_alone": 34, "by_their_bonds_alone": 58, "in_the_pure_crystal": 29}}}, "lowest_resonance": "none up to 7.8 THz, below which over 90% of the pure crystal's heat is carried", "the_guest's_neighbours": [{"to": "4 N", "distance_Å": 1.7, "stretching_constant_eV_per_Å2": 12.2}], "Ga's_neighbours_in_the_pure_crystal": [{"to": "4 N", "distance_Å": 1.95, "stretching_constant_eV_per_Å2": 7.9}], "principal_stiffnesses_against_moving_that_atom_alone_eV_per_Å2": {"P": [34.6, 35.7, 35.7], "Ga in the pure crystal": [17.7, 18.4, 18.4]}}}, "agreement": "At 300 K, 1e20 of these defects per cm³ lower the mean conductivity by 39% in r²SCAN, 38% in HSE06 and 38% in PBEsol. So the methods agree closely on the added resistivity, whose largest value is 1.07 times the smallest. Beside that of the Ga that it replaces, the guest's mean stiffness is 91% higher in r²SCAN, 101% higher in HSE06 and 94% higher in PBEsol. In r²SCAN and PBEsol the changes of mass and of the bonds scatter about equally; in HSE06 the change of the bonds alone scatters more than that of mass. None of them has a resonance in the range that was searched.", "structure": {"host": {"cell_in_Å": {"r²SCAN": {"a": 3.189, "c": 5.193}, "HSE06": {"a": 3.184, "c": 5.18}, "PBEsol": {"a": 3.181, "c": 5.182}}, "sites_in_r²SCAN": [["Ga", "2b", 0.3333, 0.6667, 0.0], ["N", "2b", 0.3333, 0.6667, 0.3768]], "starting_structure": "a calculated one from the Materials Project"}, "the_guest's_place_in_r²SCAN_as_fractions_of_the_cell": [0.333, 0.667, 0.0], "nearby_atoms_in_r²SCAN_in_Å_from_the_guest_with_x_along_a_and_y_in_the_plane_of_a_and_b": [["P", 0.0, 0.0, 0.0], ["N", 1.38, -0.8, -0.56], ["N", 0.0, 1.6, -0.56], ["N", -1.38, -0.8, -0.56], ["N", 0.0, 0.0, 1.7], ["Ga", 1.62, -0.94, 2.57], ["Ga", 0.0, 1.87, 2.57], ["Ga", -1.62, -0.94, 2.58], ["Ga", 1.57, -0.91, -2.63], ["Ga", 0.0, 1.81, -2.63], ["Ga", -3.19, 0.04, 0.02], ["Ga", -1.57, -2.78, 0.02], ["Ga", -1.63, 2.75, 0.02], ["Ga", 1.57, -2.78, 0.02], ["Ga", 3.19, 0.04, 0.02], ["Ga", 1.63, 2.75, 0.02], ["Ga", -1.57, -0.91, -2.63], ["N", 0.0, 0.0, -3.27]]}, "notes": {"on all the methods": ["These values are for this defect alone, spread at random, with no clusters or precipitates. The higher concentrations may be far more than the crystal can dissolve.", "A charged defect comes with free carriers or with other defects that balance its charge, and their own scattering is left out, as is any heat that carriers conduct. For a shallow dopant, the free carriers can scatter more than the dopant does.", "The charge's pull on the ions is included only within the supercell. In 16 tests in r²SCAN, carrying it on to 11 Å by Coulomb's law typically raised the added resistivity by about 10% (from −4 to +21%), so it's probably a little low here, unless other charges screen that pull. The rates at the lowest frequencies typically rose by half, and at most nearly threefold, while some others fell. In 56 more tests it moved the lowest resonance by over 10% in about a tenth, and at most by a factor of two.", "Spin–orbit coupling is left out.", "In r²SCAN, the added resistivity at 1e20 per cm³ changes by 1.5% without the finest mesh of wavevectors, by relaxation times, and by 4.8% if the second neighbours' own force constants come from the strain alone.", "The pure crystal's own force constants and scattering rates were calculated once beforehand, in 599 core-hours, which the runs below leave out.", "VASP prints its BRMIX warning once in a charged cell's first, rough run, since that starts from neutral atoms' density. That one is harmless."]}, "run_times": ["r²SCAN relaxation in VASP, 3 runs (72 to 192 atoms): 981 to 2,362 s each on 32 vCPUs (AMD EPYC, Intel Xeon).", "r²SCAN relaxation in VASP (72 atoms): 121 s on 16 vCPUs (Intel Xeon).", "r²SCAN force constants in VASP, 2 runs (72 atoms): 2,256 to 2,805 s each on 16 vCPUs (AMD EPYC).", "the change in the force constants, and the supercell's stability, 4 runs: 1 to 2 s each on 4 vCPUs (AMD EPYC, Intel Xeon).", "r²SCAN force constants in VASP, 3 runs (192 atoms): 2,986 to 5,467 s each on 32 vCPUs (AMD EPYC, Intel Xeon).", "the T-matrix, and the Boltzmann equation in phono3py, 3 runs: 178 to 250 s each on 16 vCPUs (AMD EPYC).", "the scattering's phase shifts, for any resonances, 3 runs: 56 to 67 s each on 16 vCPUs (AMD EPYC).", "HSE06 relaxation in VASP (72 atoms): 1,107 s on 32 vCPUs (Intel Xeon).", "HSE06 force constants in VASP, 3 runs (72 atoms): 1,407 to 1,760 s each on 32 vCPUs (AMD EPYC).", "PBEsol relaxation in VASP (72 atoms): 211 s on 16 vCPUs (AMD EPYC).", "PBEsol force constants in VASP (72 atoms): 823 s on 16 vCPUs (AMD EPYC)."]}